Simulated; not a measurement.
{"formula": "Tc2MnBe16", "space_group": "R3m", "property": "relaxed structure and formation energy", "method": {"name": "r²SCAN", "program": "dft", "known_error": "On magnetic metals in our tests, it missed measured formation enthalpies by 0.08 eV per atom and volumes by 2% on average. Its competing phases and elements may have used any of our builds. Put on one zero, their energies agreed within 0.13 meV per atom in nine of ten, but about one magnetic run in fifty ended in another state."}, "notes": ["A learned potential took the relaxation's first steps, and DFT finished it. No distortion of lower symmetry was looked for, except any that an order of spins or orbitals brings, so the crystal may be unstable against one.", "The hull is built from a list of measured and predicted phases of these elements, in the same method. Most of those were relaxed by a learned potential and then loosely by DFT, which in a few left the potential's cell as it was.", "In our tests the cohesive energies of 22 transition metals missed by 0.4 eV per atom on average, and a compound carries its elements' errors in proportion.", "The density takes Tc's mass number as 98.", "The states at the Fermi level are averaged over about 0.1 eV.", "A label such as Tc1 counts that element's sites, in the structure's order.", "The formation energy is relative to hcp Tc, antiferromagnetic δ-Mn (lower in r²SCAN than its usual form) and hcp Be.", "Our list of phases has no other structure of this formula, so none was compared.", "Technetium has no stable isotope, so this crystal is radioactive.", "r²SCAN can give a metal moments that are too large, or that the real one lacks, and can choose the wrong order."], "structure": {"cell": {"a": 7.316, "c": 10.566}, "sites": [["Tc", "3a", 0, 0, 0], ["Tc", "3a", 0, 0, 0.3259], ["Mn", "3a", 0, 0, 0.5671], ["Be", "3a", 0, 0, 0.7752], ["Be", "9b", 0.1613, 0.8387, 0.1496], ["Be", "9b", 0.1685, 0.8315, 0.4968], ["Be", "9b", 0.1719, 0.8281, 0.8424], ["Be", "18c", 0.0276, 0.3608, 0.328]], "relaxed_in": "r²SCAN", "before_relaxation": {"source": "a calculated one from the Alexandria database", "space_group": "R3m", "cell": {"a": 7.313, "c": 10.53}, "sites": [["Tc", "3a", 0, 0, 0], ["Tc", "3a", 0, 0, 0.3363], ["Mn", "3a", 0, 0, 0.5639], ["Be", "3a", 0, 0, 0.7718], ["Be", "9b", 0.1617, 0.8383, 0.1512], ["Be", "9b", 0.1688, 0.8312, 0.5008], ["Be", "9b", 0.1719, 0.8281, 0.8483], ["Be", "18c", 0.0356, 0.3683, 0.3303]]}}, "values": {"formation_energy_eV_per_atom": -0.149, "energy_above_hull_meV_per_atom": 56, "cohesive_energy_eV_per_atom": 4.18, "band_gap_eV": 0.0, "states_at_fermi_level_per_eV_per_atom": 0.23, "unenhanced_sommerfeld_coefficient_mJ_per_K2_per_mol_of_atoms": 0.54, "density_g_per_cm3": 4.02, "volume_Å3_per_atom": 8.59, "magnetic_order": "antiferromagnetic", "kind_of_order_is_decided_in_this_method": true, "net_moment_μB_per_formula_unit": 0.0, "dimensions_of_bonding": 3, "is_polar": true, "nearest_neighbours_Å": {"Be–Be": 2.06, "Mn–Be": 2.2, "Tc–Be": 2.38}, "neighbours": {"Tc1": "19 Be at 2.38 to 2.76 Å", "Tc2": "18 Be at 2.54 to 2.80 Å and 1 Mn at 2.55 Å", "Mn": "13 Be at 2.20 to 2.45 Å and 1 Tc at 2.55 Å", "Be1": "12 Be (3 at 2.17, 3 at 2.29 and 6 at 2.54 Å), 1 Mn at 2.20 Å and 1 Tc at 2.38 Å", "Be2": "8 Be at 2.06 to 2.20 Å, 1 Mn at 2.35 Å and 3 Tc (1 at 2.58, 1 at 2.74 and 1 at 2.77 Å) [distorted icosahedron]", "Be3": "9 Be at 2.08 to 2.17 Å, 1 Mn at 2.26 Å and 2 Tc at 2.75 and 2.80 Å [icosahedron]", "Be4": "9 Be at 2.06 to 2.29 Å and 3 Tc (1 at 2.59, 1 at 2.74 and 1 at 2.76 Å) [distorted icosahedron]", "Be5": "9 Be (8 at 2.08 to 2.24 and 1 at 2.54 Å), 1 Mn at 2.45 Å and 2 Tc at 2.54 and 2.55 Å"}, "shortest_distances_of_other_pairs_Å": {"Tc–Tc": 3.44}, "lowest_mixture_of_other_formulas": [{"formula": "TcBe12", "space_group": "I4/mmm", "share_of_atoms": 0.608, "formation_energy_eV_per_atom": -0.144, "structure_is_by_analogy": true}, {"formula": "TcBe3", "space_group": "I4/mmm", "share_of_atoms": 0.234, "formation_energy_eV_per_atom": -0.337, "structure_is_from": "Alexandria"}, {"formula": "MnBe2", "space_group": "Fd-3m", "share_of_atoms": 0.158, "formation_energy_eV_per_atom": -0.24, "structure_is_from": "our own calculations"}], "energy_above_that_mixture_meV_per_atom": 56}, "run_times": {"relaxation_and_ground_state": ["The learned potential PET-OMat, first guess at the structure, which DFT may not use (19 atoms): 13 s on 4 vCPUs (AMD EPYC).", "r²SCAN single point, 2 runs (19 atoms, spin-polarised): 54 s (80 k-points) and 80 s (200 k-points, light settings) on 4 vCPUs (Intel Xeon).", "r²SCAN single point, 2 runs (19 atoms, spin-polarised, light settings): 15 s (6×6×6 k-mesh) and 23 s (196 k-points) on 16 vCPUs.", "r²SCAN relaxation, 3 runs: from 12 s (19 atoms, 256 k-points, 6 steps) to 83 s (38 atoms, 126 k-points, spin-polarised, 5 steps) on 16 vCPUs, summing to 1.8 min.", "r²SCAN single point, 2 runs (19 atoms, 200 k-points, light settings): 18 s and 23 s (spin-polarised) on 4 vCPUs (Intel Xeon).", "r²SCAN single point, 9 runs (spin-polarised): from 8 s (38 atoms, 100 k-points, light settings) to 80 s (38 atoms, 270 k-points) on 16 vCPUs, summing to 4.1 min.", "r²SCAN single point with band energies (38 atoms, 270 k-points, bands at 217 k-points, spin-polarised): 2.1 min on 16 vCPUs (Intel Xeon).", "Together these used 2.5 vCPU-hours."]}}